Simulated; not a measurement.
{"formula": "BaCu2Se2", "space_group": "Pnma", "property": "point defect", "of": {"defect": "La on Ba's site"}, "method": {"name": "HSE06 supercell at one k-point, with the atoms held where r²SCAN left them after a search in PBEsol, and corrected for its size", "program": "VASP 6.6.1, with our DFT code for the band gap and the permittivities, and pydefect 0.10.1 for the correction"}, "notes": ["Charges from +1 to −1 were calculated, in a supercell of 60 atoms whose images lie 9.6 Å apart. There, at one mean-value k-point, away from Γ, VASP relaxed ten defect structures with PBEsol, and then, with r²SCAN, the best at each charge that the defect held. A relaxation stops, often at its first step in the second functional, once it is predicted to gain under 4 meV more in the first or 8 meV in the second, and that gain is counted. One that runs out of steps may have up to 50 meV left. The size correction (after Kumagai and Oba) uses a static permittivity of 15.8 to 17.5 by axis.", "Only the nearest neighbours are listed, so longer bonds may be left out.", "The remaining notes are on the crystal's structure and ground state.", "r²SCAN puts Cu's and Ag's filled d levels too high, so such a compound's gap is typically 0.6 to 1.1 eV too narrow, and can close."], "caution": "Some of these results are doubtful; see the notes after them.", "values": {"host_band_gap_eV": 1.69, "stable_charges": null, "transition_levels": [{"charges": "+1/0", "above_valence_band_eV": null, "below_conduction_band_eV": null}]}, "structure": {"cell": {"a": 9.576, "b": 4.198, "c": 10.783}, "sites": [["Ba", "4c", 0.2414, 0.25, 0.1772], ["Cu", "4c", 0.0555, 0.25, 0.8885], ["Cu", "4c", 0.0783, 0.25, 0.4572], ["Se", "4c", 0.341, 0.25, 0.4608], ["Se", "4c", 0.4788, 0.25, 0.8309]], "relaxed_in": "r²SCAN", "starting_structure": "a measured one from the Crystallography Open Database"}, "ground_state": {"method": "r²SCAN", "program": "our DFT code", "energy_above_hull_meV_per_atom": 1, "magnetic_order": "none"}, "notes_on_the_results": {"notes": ["VASP then ran HSE06 on three of the defect's structures and on the perfect cell, with the atoms held. Those are the states that were stable in r²SCAN or might become so, with any other spin that lay lowest in PBEsol but that neither of the two could hold, and the hybrid hasn't tested any other charge. The valence-band top is the perfect cell's highest level, moved by r²SCAN's step from its k-point to the true top, and the gap of 1.7 eV is HSE06's by our DFT code.", "The study in r²SCAN has these doubts. At a charge of 0 the electron settles on La, whose empty 4f levels r²SCAN puts too low, so that charge's energy and levels aren't settled. The hybrid ran only on its structures, so a level beside a charge of 0 isn't settled here either.", "As the Fermi level rises through the gap, the defect's charge seems to go from +1 to 0. (+1/0) isn't settled, and came out 1.56 eV above the valence-band top and 0.12 eV below the conduction-band bottom. No negative state was found to be stable in the gap (though the crossing (0/−1) lies only 0.27 eV inside the conduction band).", "Counting from the valence-band top, the study from r²SCAN's energies, in the same gap, has (+1/0) at 1.63 eV. Not all of that study's levels are settled.", "At a charge of +1, it has 7 Se at 3.06 to 3.33 Å and 9 Cu at 3.37 to 3.64 Å, where Ba had 7 Se at 3.20 to 3.41 Å and 9 Cu at 3.40 to 3.66 Å. At a charge of 0, with one unpaired electron and 52% of the atoms' spin on one La, it has 7 Se at 3.04 to 3.35 Å and 9 Cu at 3.34 to 3.64 Å, where Ba had 7 Se at 3.20 to 3.41 Å and 9 Cu at 3.40 to 3.66 Å.", "Where La has a partly filled d or f shell, its levels are less sure, since its structures and spins come from semilocal functionals, and a hybrid too can misplace such a shell. At a charge of −1 the extra electrons spread widely from each of the search's usual starting structures that settled in PBEsol, whose conduction band lies too low. So four distorted starting structures were relaxed again at a k-point where that band lies 0.55 eV higher. None gave a settled structure with those electrons localised in the gap. A DX centre isn't ruled out.", "The remaining notes are on the crystal's structure and ground state.", "An estimate puts this formula's other structure higher. It rests on a stored DFT result in our DFT code's r²SCAN+D3, shifted by a fit to the scale of our DFT code's r²SCAN. Only the shift depends on a structure that a learned potential relaxed."], "on_the_method": {"known_error": "Twenty donors' levels were 0.13 eV from measured ones on average, but the eight deeper than 0.1 eV were 0.3 off and the worst 1.2."}}, "run_times": {"this_property": ["Our DFT code, r²SCAN single point (20 atoms, 24 k-points): 17 s on 4 vCPUs (AMD EPYC).", "Our DFT code, HSE06 single point (20 atoms, 63 k-points): 2.5 min on 32 vCPUs (AMD EPYC).", "Our DFT code, r²SCAN single point with band energies (20 atoms, 63 k-points, bands at 4 k-points): 33 s on 4 vCPUs (AMD EPYC).", "Our DFT code, r²SCAN DFPT Γ-point phonons, permittivity and Born charges with their ground state (20 atoms, 60 k-points, 220-point k-mesh for the density and further k-points of its own for the field's response): 11 min on 16 vCPUs (AMD EPYC).", "pydefect, finite-size charge corrections, 12 runs: 2 to 4 s each on 4 vCPUs, summing to 30 s.", "Its runs, timed or not, include those on the perfect crystal, and the semilocal search for the defect's structures."]}}